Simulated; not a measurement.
{"formula": "BaRuGe3", "space_group": "I4mm", "property": "electric field gradients and quadrupole couplings", "method": {"name": "r²SCAN", "program": "dft", "known_error": "In our tests on 74 crystals, 83 quadrupole couplings of various elements lay typically 10% from the measured ones, and within 25% four times in five, though small ones can be far off."}, "notes": ["The gradients are for atoms at rest. Vzz is the tensor's principal value of largest size. A coupling is the size of eQVzz/h, for the isotope's tabulated quadrupole moment Q (Stone, IAEA, INDC(NDS)-0833, 2021). A site's number counts its element's sites in the structure's order."], "caution": "Some of these results are doubtful; see the notes after them.", "structure": {"cell": {"a": 4.573, "c": 10.253}, "sites": [["Ba", "2a", 0, 0, 0], ["Ru", "2a", 0, 0, 0.3478], ["Ge", "2a", 0, 0, 0.5842], ["Ge", "4b", 0, 0.5, 0.2489]], "relaxed_in": "r²SCAN", "starting_structure": "a calculated one from the Alexandria database"}, "values": {"sites": {"Ba": {"Vzz_1e21_V_per_m2": 2.54, "asymmetry": 0.0, "Vzz_axis": "along c (towards a neighbouring Ru)", "isotope": "137Ba", "quadrupole_coupling_size_MHz": 14.5, "highest_NQR_line_MHz": 7.25}, "Ru": {"Vzz_1e21_V_per_m2": 3.83, "asymmetry": 0.0, "isotope": "101Ru", "quadrupole_coupling_size_MHz": 42.5, "highest_NQR_line_MHz": 12.8}, "Ge1": {"Vzz_1e21_V_per_m2": -8.58, "asymmetry": 0.0, "isotope": "73Ge", "quadrupole_coupling_size_MHz": 40.7, "highest_NQR_line_MHz": 6.78}, "Ge2": {"Vzz_1e21_V_per_m2": 19.1, "asymmetry": 0.15, "isotope": "73Ge", "quadrupole_coupling_size_MHz": 90.5, "highest_NQR_line_MHz": 15.0}}}, "ground_state": {"method": "r²SCAN", "program": "dft", "energy_above_hull_meV_per_atom": 120, "magnetic_order": "none"}, "notes_on_the_results": {"notes": ["At Ru, Ge1 and Ge2, a coarser mesh of k-points may change the gradient by up to a quarter, or by 0.04 × 10²¹ V/m² where it is small."]}, "run_times": {"this_property": ["r²SCAN single point with electric field gradients, 2 runs (5 atoms): 36 s (2,025 k-points) and 88 s (3,888 k-points) on 4 vCPUs (Intel Xeon)."]}}